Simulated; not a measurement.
{"formula": "Na3LiTh2S6", "space_group": "C2/m", "property": "effective masses", "method": {"name": "r²SCAN without spin–orbit coupling or phonons, as the bare bands' conductivity masses, averaged over each edge's carriers at 300 K", "program": "The DFT code and BoltzTraP2 26.3.1"}, "notes": ["A carrier's mass is the harmonic mean over directions.", "The distance to the next band is the least at one k-point, among the states within 0.1 eV of the edge.", "In reality an actinide's 5f bands are much changed by spin–orbit coupling and by correlation, which are left out, so the figures for any edge that is made of them are only a rough guide.", "Coordinates of k are in the reciprocal axes of the conventional cell.", "The remaining notes are on the crystal's structure and ground state.", "The gap in r²SCAN is typically 20 to 30% too narrow, by our tests."], "caution": "Some of these results are doubtful; see the notes after them.", "structure": {"cell": {"a": 7.071, "b": 12.23, "c": 7.009, "beta": 109.6}, "sites": [["Na", "2a", 0, 0, 0], ["Na", "4g", 0, 0.3389, 0], ["Li", "2d", 0, 0.5, 0.5], ["Th", "4h", 0, 0.1672, 0.5], ["S", "4i", 0.2355, 0, 0.7327], ["S", "8j", 0.2485, 0.3292, 0.7322]], "relaxed_in": "r²SCAN", "starting_structure": "a calculated one, made by putting other elements into a structure from the Materials Project or the Crystallography Open Database and relaxing it with the learned potential PET-OMat"}, "values": {"electron_mass_mₑ": 0.99, "electron_masses_by_direction_mₑ": {"along [101]": 0.8, "along b": 0.93, "along [10−1]": 1.4}, "electron_density_of_states_mass_mₑ": 1.5, "effective_density_of_conduction_states_at_300_K_per_cm3": 4.8e+19, "conduction_bottom_at": "zone-boundary point k = (0, 1, 0)", "distance_to_the_next_conduction_band_eV": 0.24, "hole_mass_mₑ": 3.5, "hole_masses_by_direction_mₑ": {"at 6° from a": 2.8, "along b": 3.4, "at 6° from the normal to the ab plane": 5.1}, "hole_density_of_states_mass_mₑ": 11, "effective_density_of_valence_states_at_300_K_per_cm3": 9.5e+20, "valence_top_at": "zone-boundary point k = (0.5, 0.5, −0.5)", "distance_to_the_next_valence_band_eV": 0.0}, "ground_state": {"method": "r²SCAN", "program": "dft", "energy_above_hull_meV_per_atom": 14, "magnetic_order": "none"}, "notes_on_the_results": {"notes": ["HSE06 puts the valence top at zone-boundary point k = (0, 1, 0), so the holes' masses may differ from these.", "A check of the slopes at some points suggests that the interpolation makes the holes about 8% too heavy."], "on_the_method": {"known_error": "We have no test on bands as narrow as its holes', whose masses depend strongly on the functional, and whose real carriers often hop as small polarons."}}, "run_times": {"this_property": ["r²SCAN single point with band energies, 5 runs (12 atoms, 36 k-points): from 9 s (bands at 64 k-points) to 28 s (bands at 291 k-points) on 16 vCPUs, summing to 83 s.", "r²SCAN single point with band energies (12 atoms, 36 k-points, bands at 27 k-points): 7 s on 4 vCPUs (AMD EPYC).", "BoltzTraP2, band interpolation and Boltzmann transport (12 atoms, 10 bands, 612 irreducible k-points): 28 s on 4 vCPUs (Intel Xeon).", "Together these used 24 vCPU-minutes."]}}